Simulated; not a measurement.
{"title": "On amorphous ZrF₄, one Zr atom takes 2 PMe₃", "sort": "ligand addition", "process": "A model of a step in thermal atomic layer etching. Materials and reagents are varied systematically, so this pair needn't be a known or workable etch.", "surface": "amorphous ZrF₄. The reacting atom is one of the top Zr atoms, chosen for its low coordination. It starts with 6 F as neighbours, of which 1 F is terminal.", "notation": "Each energy is that of its equation's right side less the left, so it's negative where energy is released. What isn't in square brackets is a gas. PMe₃ is trimethylphosphine.", "series": [{"series": "On fluorides and fluorinated surfaces, a metal atom takes 2 PMe₃", "what_changes": "the surface", "here": "amorphous ZrF₄"}, {"series": "On surfaces of ZrF₄, a metal atom takes 2 PMe₃", "what_changes": "the face or the site", "here": "amorphous ZrF₄"}, {"series": "On amorphous ZrF₄, one Zr atom takes 2 of a neutral base", "what_changes": "the ligand", "here": "PMe₃"}, {"series": "On amorphous ZrF₄, one Zr atom takes one PMe₃ after another", "what_changes": "their number", "here": 2}], "method": {"slab": "The slab is the lowest of 16 melts that were quenched within about 25 ps by the learned potential PET-MAD with D3(BJ). Both its sides were relaxed in r²SCAN+rVV10 before its lowest atoms were held. For this record DFT relaxed all but the 29 held atoms of the slab's 105 (Zr₂₁F₈₄), in a periodic cell of 11.80 by 11.80 Å at 90° (1.39 nm²) that is 32.5 Å high.", "dft": "Plane-wave PAW DFT in our DFT code, with a cutoff of 570 eV (around which the plane waves fade out), the Γ point alone, Gaussian smearing of 0.02 eV and a dipole correction. Each gas is one molecule in a box, at the same cutoff. Structures were converged on r²SCAN+rVV10's own forces, to 0.03 eV/Å unless a doubt says otherwise, by our optimiser, in which a learned potential only chooses the next point. Each energy is then a single point with a search for lower electronic states, magnetic ones included. The values in HSE06-D3(BJ), rev-vdW-DF2, RPBE and ωB97M-V are such single points on r²SCAN+rVV10's structures, and not those methods' own minima or saddles. RPBE has no dispersion term, so can put a state that dispersion binds, as it does a large adsorbed molecule, far too high.", "search": "Each changed surface was searched with the potential PET-MAD-S 1.6, learned from r²SCAN without spin, with D3(BJ) added, in 144 to 480 relaxations from random starts, short hot dynamics, ligands placed anew and hops of anions. Only forms in which every ligand is whole and bonded to the reacting atom, and no other metal atom has moved by over 1.6 Å, were counted. Those counts include a deeper search, from new starts and with more moves of anions, for the surface with 2 PMe₃ on its Zr atom and the surface without its Zr atom and 4 F. Molecules' shapes and spins were searched with the learned potential OrbMol-v2. DFT relaxed the lowest one or few of each, and its own lowest is given. A lower form may exist."}, "known_errors": ["This sort of step hasn't been checked against measurements on surfaces.", "Those repeats were made without any deeper search. On halides, slabs with 1.5 to 2.1 times the atoms changed 12 cases' energies by 0.076 eV on average (2.1% of their mean size), and by at most 0.22. VASP, on the same structures and where it found the same total moments, changed 26 cases' energies by 0.035 eV on average (1.3% of their mean size), and by at most 0.18. A finer k-mesh changed 24 cases' energies by 0.007 eV on average (0.2% of their mean size), and by at most 0.08.", "With two or more ligands on the atom, one search alone can miss a far lower form. ", "Molecules and crystals passed our check of the changes between like cases, against measured or tabulated enthalpies, which include the vibrations that these energies lack. r²SCAN+rVV10's mean errors, with their shares of the enthalpies' mean size, were 0.17 eV (5%) for 19 sublimations of halides, 0.10 eV (9%) for 13 gaseous dimers and adducts, 0.31 eV (33%) for 9 gas reactions that each exchange two to four F for Cl (half of it from InF₃ alone) and 0.33 eV (35%) for 4 reactions that form gaseous acetylacetonates. In the first two groups its values mostly lie above the enthalpies. On r²SCAN+rVV10's structures the four shares were 4, 8, 50 and 52% in HSE06-D3(BJ); 11, 10, 39 and 46% in rev-vdW-DF2; 43, 42, 41 and 53% in RPBE; 4, 5, 35 and 24% in ωB97M-V.", "Energies are electronic ones, extrapolated to no smearing, with no zero-point, thermal or entropy terms and no spin–orbit coupling. They hold for this slab and coverage, and the slab's size wasn't varied for this case.", "These are differences between minima. No barrier was calculated, nor any decomposition of the ligands, and each gas is the one written molecule, though some would condense or form larger ones."], "doubts": ["An amorphous surface has many unlike sites, and this is one site of one small model."], "values": [{"quantity": "energy to take up the last ligand", "definition": "[the surface with 1 PMe₃ on its Zr atom] + PMe₃ → [the surface with 2 PMe₃ on its Zr atom]", "eV": {"r²SCAN+rVV10": -0.97, "HSE06-D3(BJ)": -0.9, "rev-vdW-DF2": -0.69, "RPBE": 0.71, "ωB97M-V": -0.97}, "agreement": "The 4 methods with dispersion agree on the sign, and span 0.28 eV, or 29% of r²SCAN+rVV10's value. RPBE, without dispersion, has the opposite sign to r²SCAN+rVV10."}, {"quantity": "energy for the atom to leave with its ligands", "definition": "[the surface with 2 PMe₃ on its Zr atom] → [the surface without its Zr atom and 4 F] + ZrF₄(PMe₃)₂", "eV": {"r²SCAN+rVV10": 3.79, "HSE06-D3(BJ)": 3.54, "rev-vdW-DF2": 2.96, "RPBE": 0.4, "ωB97M-V": 3.79}, "agreement": "The 4 methods with dispersion agree on the sign, and span 0.83 eV, or 22% of r²SCAN+rVV10's value. RPBE, without dispersion, has the same sign as r²SCAN+rVV10."}, {"quantity": "energy for the atom to leave as its plain halide", "definition": "[the starting surface] → [the surface without its Zr atom and 4 F] + ZrF₄", "eV": {"r²SCAN+rVV10": 2.97, "HSE06-D3(BJ)": 2.73, "rev-vdW-DF2": 2.39, "ωB97M-V": 2.97}}, {"quantity": "energy of the whole removal from this site", "definition": "[the starting surface] + 2 PMe₃ → [the surface without its Zr atom and 4 F] + ZrF₄(PMe₃)₂", "eV": {"r²SCAN+rVV10": 1.31, "ωB97M-V": 1.4}}], "notes": ["In the search for the surface with 2 PMe₃ on its Zr atom, the learned potential met a form 0.59 eV below its own lowest, in which a ligand broke up or bonded to another atom than a metal's, and which DFT didn't calculate. That form was passed over, so the state may be metastable."], "states": {"about": "All of these are r²SCAN+rVV10's, unless a key names another method. An atom's number is its place in the cell, and a bonded neighbour is any atom within about 1.3 times the sum of the covalent radii. A slab's gap and edges are those of the whole thin slab at its k-points, surface states and underside included, so they aren't the material's own. Where a molecule has no bound empty level, its LUMO is a state of its box. The dipole is the whole cell's, and is positive where its positive end is on top. Numbers differ from state to state. Positions are those of the reacting atom, its ligands and their bonded neighbours, or of the atoms around a vacancy, with the vacuum along +z.", "each": [{"state": "the starting surface", "formula": "Zr₂₁F₈₄", "bonded_neighbours_Å": {"Zr91": "F26 1.87, F61 2.02, F31 2.03, F56 2.04, F35 2.05, F71 2.12"}, "bonds_that_tie_it_to_the_surface_Å": {"Zr91": [2.02, 2.03, 2.04, 2.05, 2.12]}, "bader_charges_e": {"Zr91": 2.89}, "gap_eV": {"r²SCAN+rVV10": 5.57, "HSE06-D3(BJ)": 7.06}, "band_edges_from_the_vacuum_eV": {"r²SCAN+rVV10": {"highest_filled": -10.66, "lowest_empty": -5.09}, "HSE06-D3(BJ)": {"highest_filled": -11.84, "lowest_empty": -4.78}}, "dipole_e_Å": -0.31, "positions_Å": "F26 0.28 5.49 17.56; F31 -1.58 5.10 15.17; F35 2.39 5.20 15.39; F56 0.40 7.38 15.39; F61 0.55 3.36 15.47; F71 0.56 5.50 13.59; Zr91 0.37 5.36 15.69"}, {"state": "the surface with 1 PMe₃ on its Zr atom", "formula": "Zr₂₁PC₃H₉F₈₄", "other_starts_relaxed_by_dft_lie_higher_by_eV": [0.0, 0.07, 0.1], "bonded_neighbours_Å": {"Zr91": "F26 1.91, F61 2.05, F56 2.07, F35 2.11, F71 2.14, F31 2.14, P106 2.75"}, "bonds_that_tie_it_to_the_surface_Å": {"Zr91": [2.05, 2.07, 2.11, 2.14, 2.14]}, "ligands'_bonds_to_metal_atoms_Å": ["PMe₃: P106–Zr91 2.75"], "rise_from_its_starting_place_Å": 0.04, "bader_charges_e": {"Zr91": 2.78, "P106": 1.71, "sum over the ligands": 0.28}, "gap_eV": {"r²SCAN+rVV10": 3.26, "HSE06-D3(BJ)": 4.18}, "dipole_e_Å": 0.64}, {"state": "the surface with 2 PMe₃ on its Zr atom", "formula": "Zr₂₁P₂C₆H₁₈F₈₄", "other_starts_relaxed_by_dft_lie_higher_by_eV": [0.0, 0.04, 0.09], "bonded_neighbours_Å": {"Zr91": "F61 1.92, F35 2.11, F31 2.13, F71 2.14, F56 2.15, F26 2.25, P106 2.86, P119 2.90"}, "bonds_that_tie_it_to_the_surface_Å": {"Zr91": [2.11, 2.13, 2.14, 2.15, 2.25]}, "ligands'_bonds_to_metal_atoms_Å": ["PMe₃: P106–Zr91 2.86", "PMe₃: P119–Zr91 2.90"], "rise_from_its_starting_place_Å": 0.02, "bader_charges_e": {"Zr91": 2.72, "P106": 1.66, "P119": 1.66, "sum over the ligands": 0.44}, "gap_eV": {"r²SCAN+rVV10": 3.28, "HSE06-D3(BJ)": 4.16}, "band_edges_from_the_vacuum_eV": {"r²SCAN+rVV10": {"highest_filled": -6.32, "lowest_empty": -3.04}, "HSE06-D3(BJ)": {"highest_filled": -6.87, "lowest_empty": -2.71}}, "dipole_e_Å": 1.37, "positions_Å": "F26 0.66 3.35 14.58; F31 -1.51 4.94 15.13; F35 2.48 5.18 14.97; F56 0.38 7.41 15.37; F61 0.79 3.93 17.04; F71 0.48 5.67 13.61; Zr91 0.51 5.29 15.71; P106 -1.16 5.89 17.95; C107 -1.90 7.54 18.20; C108 -0.46 5.41 19.57; C109 -2.61 4.80 17.97; H110 -1.17 8.33 18.08; H111 -2.38 7.61 19.18; H112 -2.67 7.68 17.43; H113 0.42 5.97 19.86; H114 -1.22 5.52 20.34; H115 -0.18 4.35 19.50; H116 -3.35 5.12 17.25; H117 -2.32 3.77 17.73; H118 -3.06 4.81 18.97; P119 2.28 6.63 17.58; C120 3.79 7.44 16.95; C121 1.65 8.03 18.58; C122 3.00 5.43 18.73; H123 3.52 8.26 16.29; H124 4.33 7.86 17.80; H125 4.42 6.73 16.44; H126 1.38 8.84 17.90; H127 2.44 8.39 19.24; H128 0.77 7.79 19.17; H129 3.61 5.92 19.49; H130 2.24 4.81 19.20; H131 3.64 4.77 18.14"}, {"state": "PMe₃", "formula": "PC₃H₉", "bader_charges_e": {"P1": 1.6}}, {"state": "the surface without its Zr atom and 4 F", "formula": "Zr₂₀F₈₀", "other_starts_relaxed_by_dft_lie_higher_by_eV": [0.04, 0.15, 0.18, 0.2], "bonded_neighbours_Å": {"F26": "Zr81 1.88", "F67": "Zr86 2.07, Zr82 2.27", "Zr81": "F26 1.88, F5 2.03, F22 2.06, F23 2.13, F55 2.13, F24 2.14, F15 2.39", "Zr82": "8 F at 1.87 to 2.27", "Zr86": "8 F at 2.04 to 2.71", "F34": "Zr90 1.88", "Zr100": "F20 1.88, F30 1.91, F47 2.07, F39 2.08, F45 2.10, F68 2.21", "Zr91": "F40 1.86, F33 2.06, F15 2.08, F19 2.12, F18 2.14, F1 2.26, F58 2.27"}, "gap_eV": {"r²SCAN+rVV10": 5.75, "HSE06-D3(BJ)": 7.24}, "dipole_e_Å": -0.05, "positions_Å": "F26 10.08 4.78 15.34; F34 16.35 15.96 15.55; F67 12.20 6.80 13.77; Zr81 9.21 3.91 13.92; Zr82 11.97 9.03 14.14; Zr86 11.76 6.28 11.81; Zr91 7.92 8.02 14.15; Zr100 13.15 12.91 14.83"}, {"state": "ZrF₄(PMe₃)₂", "formula": "ZrP₂C₆H₁₈F₄", "bonded_neighbours_Å": {"Zr1": "F5 1.93, F4 1.93, F2 1.96, F3 1.97, P19 2.86, P6 2.86"}, "bader_charges_e": {"Zr1": 2.69, "F2": -0.75, "F3": -0.75, "F4": -0.72, "F5": -0.72, "P6": 1.66, "P19": 1.66}, "homo_lumo_gap_eV": {"r²SCAN+rVV10": 4.85, "HSE06-D3(BJ)": 5.75}, "positions_Å": "Zr1 11.05 8.24 10.73; F2 9.75 6.78 10.61; F3 11.47 10.14 10.42; F4 11.45 8.14 12.62; F5 12.51 7.44 9.75; P6 8.77 9.69 11.65; C7 9.24 10.45 13.24; C8 7.19 8.87 12.04; C9 8.27 11.15 10.67; H10 9.49 9.67 13.95; H11 8.44 11.08 13.64; H12 10.14 11.06 13.08; H13 6.47 9.55 12.48; H14 7.38 8.04 12.73; H15 6.77 8.44 11.12; H16 7.81 10.83 9.73; H17 7.56 11.77 11.21; H18 9.16 11.72 10.43; P19 9.88 8.48 8.13; C20 10.65 7.20 7.08; C21 8.11 8.07 8.00; C22 10.05 10.00 7.14; H23 10.51 6.23 7.56; H24 11.72 7.39 7.02; H25 10.21 7.19 6.08; H26 7.79 7.96 6.96; H27 7.50 8.85 8.47; H28 7.93 7.14 8.54; H29 9.65 9.87 6.13; H30 11.10 10.26 7.08; H31 9.53 10.82 7.64"}, {"state": "ZrF₄", "formula": "ZrF₄", "bonded_neighbours_Å": {"Zr1": "F5 1.90, F3 1.90, F2 1.90, F4 1.90"}, "bader_charges_e": {"Zr1": 2.75, "F5": -0.69}}]}, "run_times": ["r²SCAN+rVV10 relaxation in our DFT code, with the learned potential PET-MAD choosing the steps, 19 runs (100 to 131 atoms): 66 to 453 s each on 16 vCPUs (AMD EPYC, Intel Xeon).", "r²SCAN+rVV10 single point in our DFT code, with a search for lower electronic states, 19 runs (100 to 131 atoms): 83 to 688 s each on 16 vCPUs (AMD EPYC, Intel Xeon).", "search for low forms with the learned potential PET-MAD and D3(BJ), 8 runs (100 to 131 atoms): 1,253 to 4,521 s each on 16 vCPUs (AMD EPYC, Intel Xeon).", "rev-vdW-DF2 single point in our DFT code, with a search for lower electronic states, 5 runs (100 to 131 atoms): 74 to 153 s each on 16 vCPUs (AMD EPYC, Intel Xeon).", "RPBE single point in our DFT code, with a search for lower electronic states, 5 runs (100 to 131 atoms): 38 to 179 s each on 16 vCPUs (AMD EPYC, Intel Xeon).", "HSE06-D3(BJ) single point in our DFT code, with a search for lower electronic states, 4 runs (100 to 118 atoms): 17 to 20 s each on one H100.", "ωB97M-V single point in our DFT code, with a search for lower electronic states, 4 runs (100 to 118 atoms): 43 to 83 s each on one H100.", "HSE06-D3(BJ) single point in our DFT code, with a search for lower electronic states (131 atoms): 372 s on 16 vCPUs (AMD EPYC).", "ωB97M-V single point in our DFT code, with a search for lower electronic states (131 atoms): 2,691 s on 16 vCPUs (Intel Xeon).", "search for a molecule's low forms with the learned potential OrbMol-v2, 3 runs (5 to 31 atoms): 13 to 133 s each on 8 vCPUs (AMD EPYC, Intel Xeon).", "r²SCAN+rVV10 relaxation of a molecule in our DFT code, with the learned potential OrbMol-v2 choosing the steps, 3 runs (5 to 31 atoms): 17 to 100 s each on 16 vCPUs (AMD EPYC, Intel Xeon).", "r²SCAN+rVV10 single point of a molecule in our DFT code, with a search for lower electronic states, 2 runs (5 to 13 atoms): 38 to 44 s each on 8 vCPUs (AMD EPYC).", "rev-vdW-DF2 single point of a molecule in our DFT code, with a search for lower electronic states, 2 runs (5 to 13 atoms): 20 to 22 s each on 8 vCPUs (AMD EPYC).", "RPBE single point of a molecule in our DFT code, with a search for lower electronic states, 2 runs (5 to 13 atoms): 12 to 13 s each on 8 vCPUs (AMD EPYC).", "HSE06-D3(BJ) single point of a molecule in our DFT code, with a search for lower electronic states (13 atoms): 32 s on 8 vCPUs (AMD EPYC).", "ωB97M-V single point of a molecule in our DFT code, with a search for lower electronic states (13 atoms): 83 s on 8 vCPUs (AMD EPYC).", "r²SCAN+rVV10 single point of a molecule in our DFT code, with a search for lower electronic states (31 atoms): 91 s on 16 vCPUs (Intel Xeon).", "rev-vdW-DF2 single point of a molecule in our DFT code, with a search for lower electronic states (31 atoms): 72 s on 16 vCPUs (AMD EPYC 9755).", "RPBE single point of a molecule in our DFT code, with a search for lower electronic states (31 atoms): 20 s on 16 vCPUs (AMD EPYC).", "HSE06-D3(BJ) single point of a molecule in our DFT code, with a search for lower electronic states (31 atoms): 132 s on 16 vCPUs (AMD EPYC).", "ωB97M-V single point of a molecule in our DFT code, with a search for lower electronic states (31 atoms): 837 s on 16 vCPUs (Intel Xeon).", "HSE06-D3(BJ) single point of a molecule in our DFT code, with a search for lower electronic states (5 atoms): 12 s on one H200.", "ωB97M-V single point of a molecule in our DFT code, with a search for lower electronic states (5 atoms): 14 s on one H200."]}